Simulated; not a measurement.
{"formula": "CaBe2As2", "space_group": "P-3m1", "property": "Seebeck coefficient against doping and temperature", "of": {"carriers": "electrons"}, "method": {"name": "Boltzmann equation at a constant relaxation time, on HSE06's bands with spin–orbit coupling, as our own script fitted them to its levels and r²SCAN's", "program": "The DFT code and BoltzTraP2 26.3.1", "known_error": "In our tests on 16 doped crystals with gaps under 1 eV in r²SCAN, it missed 66 measured coefficients by 20 μV/K in the median, and nine in ten by under 70."}, "notes": ["Each mass is that of one parabolic band with as many electrons and the same conductivity or Seebeck coefficient.", "The values without an axis are for grains of all orientations side by side.", "While one sign of carrier conducts, the coefficient depends on how the relaxation time changes with energy, and not on its length. The second set of values has scattering in proportion to the density of states, which in doped crystals missed measurements by more, nearly always falling short, and sometimes had the wrong sign.", "The highest power factor is sought among the dopings of 10¹⁷ to 10²¹ per cm³ that give the coefficient the carriers' own sign, and leave the Fermi level within 0.5 eV of the gap.", "Doping only moves the Fermi level in the static crystal's bands, which is crude at 10²¹ per cm³. Phonon drag and polarons are left out, and whether the crystal can be so doped or so heated isn't calculated."], "structure": {"cell": {"a": 3.873, "c": 6.788}, "sites": [["Ca", "1a", 0, 0, 0], ["Be", "2d", "1/3", "2/3", 0.3766], ["As", "2d", "1/3", "2/3", 0.7193]], "relaxed_in": "r²SCAN", "starting_structure": "a calculated one from the Materials Project"}, "values": {"net_doping_per_cm3": [1e+18, 1e+19, 1e+20, 1e+21], "seebeck_coefficient_microvolt_per_K": {"300 K": [-597, -399, -206, -52], "600 K": [-670, -472, -275, -94], "900 K": [-701, -512, -315, -125]}, "seebeck_coefficient_with_scattering_by_density_of_states_microvolt_per_K": {"300 K": [-567, -370, -181, -44], "600 K": [-647, -449, -254, -83], "900 K": [-595, -492, -296, -113]}, "seebeck_coefficient_by_axis_microvolt_per_K": {"a": {"300 K": [-596, -398, -205, -52], "600 K": [-670, -472, -275, -94], "900 K": [-703, -512, -315, -125]}, "c": {"300 K": [-634, -436, -237, -43], "600 K": [-684, -486, -286, -88], "900 K": [-654, -517, -319, -126]}}, "conductivity_over_relaxation_time_1e18_per_ohm_m_s": {"300 K": [0.07, 0.7, 7.0, 65], "600 K": [0.068, 0.68, 6.7, 63], "900 K": [0.066, 0.65, 6.5, 61]}, "conductivity_over_relaxation_time_by_axis_1e18_per_ohm_m_s": {"a": {"300 K": [0.1, 1.0, 10, 93], "600 K": [0.098, 0.98, 9.7, 91], "900 K": [0.095, 0.94, 9.4, 89]}, "c": {"300 K": [0.0054, 0.054, 0.59, 6.8], "600 K": [0.0064, 0.064, 0.65, 6.4], "900 K": [0.0067, 0.064, 0.64, 6.1]}}, "undoped_seebeck_coefficient_microvolt_per_K": {"600 K": 9, "900 K": -36}, "undoped_seebeck_coefficient_with_scattering_by_density_of_states_microvolt_per_K": {"600 K": 861, "900 K": 547}, "undoped_seebeck_coefficient_by_axis_microvolt_per_K": {"a": {"600 K": -108, "900 K": -129}, "c": {"600 K": 810, "900 K": 575}}, "undoped_conductivity_over_relaxation_time_1e18_per_ohm_m_s": {"600 K": 0.00013, "900 K": 0.0098}, "undoped_conductivity_over_relaxation_time_by_axis_1e18_per_ohm_m_s": {"a": {"600 K": 0.00018, "900 K": 0.013}, "c": {"600 K": 5.1e-05, "900 K": 0.0039}}, "undoped_carriers_of_each_sign_per_cm3": {"600 K": 890000000000000.0, "900 K": 7e+16}, "fermi_level_above_the_conduction_band_bottom_eV": {"300 K": [-0.12, -0.06, 0.01, 0.16], "600 K": [-0.28, -0.16, -0.04, 0.16], "900 K": [-0.47, -0.29, -0.1, 0.14]}, "conductivity_mass_in_electron_masses": {"300 K": [0.4, 0.4, 0.4, 0.44], "600 K": [0.42, 0.42, 0.42, 0.45], "900 K": [0.43, 0.43, 0.44, 0.46]}, "seebeck_mass_in_electron_masses": {"300 K": [2.2, 2.2, 2.2, 1.7], "600 K": [2.0, 2.0, 1.9, 1.7], "900 K": [1.8, 1.8, 1.8, 1.6]}, "highest_power_factor_over_relaxation_time_1e10_W_per_m_K2_s": {"300 K": 32, "600 K": 69, "900 K": 100}, "doping_at_that_power_factor_per_cm3": {"300 K": 2e+20, "600 K": 4e+20, "900 K": 6e+20}, "seebeck_coefficient_at_that_power_factor_microvolt_per_K": {"300 K": -157, "600 K": -162, "900 K": -167}, "gap_of_these_bands_eV": 1.14}, "ground_state": {"method": "r²SCAN", "program": "dft", "energy_above_hull_meV_per_atom": 0, "magnetic_order": "none"}, "notes_on_the_results": {"notes": ["The bands are r²SCAN's, corrected by a fit to HSE06's own levels at 61 k-points. Near the edges the fit misses a point that is left out of it by about 1 meV, on average.", "The bands have a gap of 1.14 eV, against a gap of 0.87 eV in r²SCAN with spin–orbit coupling.", "Within 0.3 eV of their bottom, the conduction bands have minima at M (3 valleys). Valleys with a barrier of under 15 meV between them count as one. Where two bands cross, the interpolation can make the crossing look like a valley.", "The sums count the calculated bands' states within 1.2 eV of the band edges, with BoltzTraP2's limit on the Fermi function's argument (fd._FD_XMAX) set to 60. For the second set, our script finds the mean squared velocity at each energy in bins of 0.005 meV, on up to eight randomly shifted k-meshes.", "BoltzTraP2 interpolated the bands from 698 k-points that symmetry leaves distinct, and misses further points near the edges by about 1 meV. As a check, the sums were repeated with those further points in the interpolation, with other random shifts. That changes the given tables of Seebeck coefficients and conductivities by 2% or less, with a coefficient's size taken as at least 86 μV/K and at most 500.", "At 900 K and light doping, the undoped crystal's own electrons and holes shrink the second set's values. Those values then hang on the gap.", "The undoped values hang on the gap, and the coefficient above all on the assumption that electrons and holes have the same relaxation time. At 900 K the two sets disagree even in its sign, so the bands alone don't settle it. At 600 and 900 K they hold only for a perfect crystal, since a real one's defects can outnumber so few carriers. At 300 K so few carriers cross the gap that they aren't given.", "The remaining notes are on the crystal's structure and ground state.", "At its size, the gap in r²SCAN is typically 20 to 40% too narrow, by our tests, and can be under half the real one."]}, "run_times": {"this_property": ["r²SCAN+SOC single point with band energies, 4 runs (5 atoms, 243 k-points): from 7 s (bands at 54 k-points) to 18 s (bands at 179 k-points) on 16 vCPUs, summing to 49 s.", "r²SCAN+SOC single point with band energies, 3 runs (5 atoms, 243 k-points): from 11 s (bands at 4 k-points) to 18 s (bands at 17 k-points) on 4 vCPUs (Intel Xeon), summing to 46 s.", "Gaussian-process model of a hybrid's correction to the bands, 3 runs: 1 to 2 s each on 4 vCPUs (AMD EPYC), summing to 5 s.", "HSE06+SOC single point with band energies, 2 runs (5 atoms, 81 k-points, light settings): 32 s (bands at 20 k-points) and 93 s (bands at 28 k-points) on 16 vCPUs.", "BoltzTraP2, band interpolation and Boltzmann transport, 2 runs (5 atoms, 5 bands): 47 s (738 irreducible k-points) and 56 s (698 irreducible k-points) on 4 vCPUs (AMD EPYC).", "BoltzTraP2, band interpolation and search for valleys (5 atoms, 5 bands, 698 irreducible k-points): 27 s on 4 vCPUs (AMD EPYC).", "Together these used 58 vCPU-minutes."]}}